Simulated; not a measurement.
{"step": "Al(CH3)ClF* → Al(CH3)Cl* + F*", "face": "D0₂₃-ZrAl₃(110)", "about": "Part of a network of reactions for the thermal atomic layer deposition of ZrAl3 on itself. The slab was cut from the crystal at rev-vdW-DF2's lattice (a = 4.007, c = 17.296 Å), and is 8.6 Å thick, with its lowest 57% of atoms held and Al outermost. In rev-vdW-DF2 it had the lowest surface energy of 26 endings of 5 low-index faces that aren't polar, each in its smallest cell, at chemical potentials midway between those of the film's equilibria with its two neighbouring solids. In rev-vdW-DF2's tests of this slab with Cl, CO and an adatom, a finer k-mesh than the energies' moved an energy of adsorption by up to 0.03 eV (1.9%), a wider cell (where the site was the same) by 0.01 eV (0.7%), and more held layers by 0.05 eV (3.6%), where the percentages are of those energies' mean size. The film is taken to be this form of the crystal, though it may grow in another, or be amorphous.", "method": "Plane-wave PAW DFT in our DFT code. rev-vdW-DF2 made the structures and vibrations, from starts that learned potentials proposed, and r²SCAN+rVV10, optB88-vdW and RPBE are single points on those structures. optB88-vdW is close kin to rev-vdW-DF2, so their agreement shows little, and RPBE has no dispersion, so it binds large fragments too weakly. A star marks what is adsorbed. Each fragment is alone in its cell on a clean face, where a film that grows is crowded and rough. Energies are electronic, with no zero-point energy unless they say so. The slab is Al66Zr18, with its lowest 48 atoms held, in a cell of 1.47 nm² by 25 Å, with a dipole correction. Its k-mesh is 2×2 shifted for structures and 3×3 shifted for energies, which are extrapolated from a Gaussian smearing of 0.2 eV. Each energy had a search for lower electronic states. rev-vdW-DF2's also tested for a magnet, and the other methods have spin only where it found one. Wavenumbers are with the slab held still, so by the reduced mass the stretch of a bond to one of its atoms is too low, by up to about half where that atom is much the lighter. Reactants and products are each at their lowest found, and apart, from runs that aren't among those timed here. Free molecules and solids were relaxed in rev-vdW-DF2 too, in cells and meshes of their own, and each method has one cutoff for them and the slab. Atoms count as bonded within 1.22 times the sum of their covalent radii plus 0.1 Å, and hollows of different stacking aren't told apart.", "search": "The learned potential PET-MAD began 18 scans and 40 guesses with the bonds half made, and refined the lowest, which it also tried at 24 other places. Another learned potential climbed from 32 copies of the lowest tops. DFT tried 2 of the lowest paths, and a lower one may exist. Moves between sites and conformers are taken to be faster than the step. One calculator jumped between all these structures, which is the likely cause of any warning on its trajectory's energy.", "known_errors": ["Against 15 barriers of small molecules on Ru, Rh, Ir and NiAl, derived from measurements (three are those of functionals that match molecular beams, one of them RPBE), the mean absolute error was 0.41 eV (46% of the mean size) in rev-vdW-DF2, 0.50 (55%) in r²SCAN+rVV10, 0.35 (39%) in optB88-vdW and 0.16 (18%) in RPBE. On average rev-vdW-DF2 put the 7 from the gas 0.56 eV (77%) too low, the 5 splittings on the surface 0.29 eV (31%) too low and the 3 recombinations 0.28 eV (22%) too high. In rev-vdW-DF2, 29 differences between them of over 0.2 eV (0.87 on average) were 58% off, and 86% had the right sign. So rev-vdW-DF2 missed our pass mark (0.2 eV and 25%, with differences under 50% off and 85% right in sign). RPBE met it. Trends between faces are barely tested. No measured case had a halogen, a precursor or a large ligand, or was on Mo or a silicide.", "In all 26 whole reactions that were checked against tabulated enthalpies (of metal halides, carbonyls and RuO₄), all four methods put the way from the gaseous precursor to the film too far uphill, by a mean 1.6 to 1.9 eV a molecule (47% to 57% of the mean size). Their spread doesn't show this error, and how it's shared among the steps is unknown.", "A random 162 steps were searched again on PET-MAD alone, about three times as hard and from another seed. In rev-vdW-DF2 its top was over 0.1 eV lower (about 14% of a typical barrier) in 24, and that much higher in 11. Only 10 of the lower ones were converged saddles that lead to the products, and those were at most 0.5 eV lower.", "As a test of the program alone, VASP made r²SCAN+rVV10 single points on the same structures for 1099 steps of smaller fragments without spin. Its barriers differed from our DFT code's by a mean 0.004 eV (0.6% of their mean size), and by at most 0.03."], "outcome": "The top is a saddle that was converged on DFT's forces, with a negative curvature along its mode. DFT relaxations from its two sides gave the structures before and after it. Those could stop at 0.05 eV/Å, so either may be a shelf and no true minimum.", "top_above_the_reactants_eV": {"rev-vdW-DF2": 0.48, "r²SCAN+rVV10": 0.58, "optB88-vdW": 0.5, "RPBE": 0.42, "range": "0.16 eV, 32% of their mean size (0.10 eV without RPBE)"}, "top_above_the_free_molecule_eV": {"rev-vdW-DF2": -1.51, "r²SCAN+rVV10": -1.6, "optB88-vdW": -1.5, "RPBE": -0.84, "range": "0.76 eV, 56% of their mean size (0.10 eV without RPBE)", "signs": "agree"}, "reaction_energy_eV": {"rev-vdW-DF2": 0.26, "r²SCAN+rVV10": 0.3, "optB88-vdW": 0.3, "RPBE": 0.23, "range": "0.07 eV, 26% of their mean size (0.04 eV without RPBE)", "signs": "agree"}, "rates": {"about": "By transition-state theory, at kT/h over the highest in free energy of the top and the two sides, with no tunnelling, diffusion or count of equivalent paths. Where two fragments meet, a constant is per site, and is to be multiplied by both coverages. The adsorbate's atoms vibrate harmonically on a rigid slab, with imaginary modes and those under 50 cm⁻¹ raised to that, which understates the entropy of what is loosely bound.", "°C": [200, 300, 400], "forward": {"rev-vdW-DF2_zero_point_change_to_the_top_eV": -0.02, "rev-vdW-DF2_prefactor_over_the_top_at_300_°C_per_s": "9.9e+12", "log10_rate_constant_per_s": {"rev-vdW-DF2": [8.1, 9.0, 9.6], "r²SCAN+rVV10": [7.0, 8.1, 8.8], "optB88-vdW": [7.9, 8.8, 9.5], "RPBE": [8.7, 9.5, 10.0], "range": [1.7, 1.4, 1.2], "range_without_RPBE": [1.1, 0.9, 0.8]}}, "backward": {"rev-vdW-DF2_zero_point_change_to_the_top_eV": -0.01, "rev-vdW-DF2_prefactor_over_the_top_at_300_°C_per_s": "5.4e+12", "log10_rate_constant_per_s": {"rev-vdW-DF2": [10.4, 10.9, 11.1], "r²SCAN+rVV10": [9.8, 10.3, 10.7], "optB88-vdW": [10.7, 11.1, 11.3], "RPBE": [10.7, 11.1, 11.3], "range": [0.9, 0.8, 0.6], "range_without_RPBE": [0.9, 0.8, 0.6]}}, "from_the_gas": {"about": "Of an ideal gas that is trapped at every collision, and then either leaves or takes this step, on 15 sites a nm².", "collisions_per_site_and_s_at_10_Pa": [8200.0, 7500.0, 6900.0], "log10_chance_per_collision": {"rev-vdW-DF2": [0.0, 0.0, 0.0], "r²SCAN+rVV10": [0.0, 0.0, 0.0], "optB88-vdW": [0.0, 0.0, 0.0], "RPBE": [0.0, 0.0, 0.0], "range": [0.0, 0.0, 0.0], "range_without_RPBE": [0.0, 0.0, 0.0]}}}, "in_rev-vdW-DF2": {"apart": {"Al(CH3)ClF*": "Al to 4 Al and 1 Zr; Cl to 1 Al; F to 1 Al", "Al(CH3)Cl*": "Al to 4 Al and 1 Zr; Cl to 1 Al", "F*": "F to 2 Al"}, "along_the_path": {"before": {"eV_against_the_top_on_the_structures_mesh": -0.4, "parting_Al1–F7_Å": 1.88, "bonded": "Al to 3 Al and 1 Zr; Cl to 1 Al; F to 1 Al"}, "top": {"eV_against_the_top_on_the_structures_mesh": 0.0, "parting_Al1–F7_Å": 3.36, "bonded": "Al to 4 Al and 1 Zr; Cl to 1 Al; F to 1 Al"}, "after": {"eV_against_the_top_on_the_structures_mesh": -0.23, "parting_Al1–F7_Å": 3.88, "bonded": "Al to 4 Al and 1 Zr; Cl to 1 Al; F to 2 Al"}}, "at_the_top": {"bonds_to_the_slab_Å": {"Al1–Zr(s)": [2.81], "Al1–Al(s)": [2.84, 3.01, 3.04, 3.09], "Cl6–Al(s)": [2.37], "F7–Al(s)": [1.73]}, "own_bonds_Å": {"Al1–C2": 1.97, "C2–H3": 1.1, "C2–H4": 1.1, "C2–H5": 1.1, "Al1–Cl6": 2.37}, "bader_charge_e": -1.43, "bader_charges_e": {"Al1": 1.08, "C2": -0.72, "H3": 0.01, "H4": -0.01, "H5": 0.01, "Cl6": -0.88, "F7": -0.92}, "work_function_eV": {"clean": 4.21, "with_it": 4.5}, "d_band_centre_of_the_bonded_atoms_when_clean_eV": 1.24, "largest_move_of_a_slab_atom_Å": 0.19, "wavenumbers_cm-1": "77i 52 61 74 88 111 128 171 174 214 288 509 609 618 655 1168 1390 1395 2926 2997 3010", "structure_Å": "Al1 0.00 0.00 1.31; C2 0.40 1.01 2.95; H3 -0.54 1.29 3.47; H4 0.94 1.94 2.73; H5 1.00 0.41 3.65; Cl6 -0.07 -2.21 2.16; F7 -3.34 -0.09 1.63; Zr(s) -0.38 0.05 -1.47; Al(s) -0.90 2.58 -0.03; Al(s) -2.80 0.58 0.13; Al(s) 2.26 -0.49 -0.34; Al(s) 0.16 -2.61 -0.17"}}, "notes": ["No barrier was sought between the gas and its adsorbed state."], "run_times": ["a search for a fragment's poses with the learned potential PET-MAD (91 atoms): 421 s on 16 vCPUs (Intel Xeon).", "a search for a step's saddles with the learned potential PET-MAD (91 atoms): 1,038 s on 16 vCPUs (AMD EPYC).", "rev-vdW-DF2 search for a saddle and its ends in our DFT code, with the learned potential PET-MAD choosing the steps (91 atoms): 514 s on 16 vCPUs (AMD EPYC).", "rev-vdW-DF2 relaxation of a slab in our DFT code (84 atoms): 34 s on 16 vCPUs (Intel Xeon).", "rev-vdW-DF2 single point on a slab in our DFT code, with a search for lower electronic states, 3 runs (84 to 91 atoms): 63 to 478 s each on 16 vCPUs (AMD EPYC, Intel Xeon).", "r²SCAN+rVV10 single point on a slab in our DFT code, with a search for lower electronic states, 2 runs (84 to 91 atoms): 99 to 124 s each on 16 vCPUs (AMD EPYC).", "optB88-vdW single point on a slab in our DFT code, with a search for lower electronic states, 2 runs (84 to 91 atoms): 40 to 56 s each on 16 vCPUs (AMD EPYC).", "RPBE single point on a slab in our DFT code, with a search for lower electronic states, 2 runs (84 to 91 atoms): 31 to 70 s each on 16 vCPUs (AMD EPYC, Intel Xeon).", "searches for saddles and their ends with a learned potential, and not DFT (91 atoms): 22 s on one shared H100.", "rev-vdW-DF2 force constants of an adsorbate by finite differences in our DFT code, 2 runs (91 atoms): 461 to 462 s each on 16 vCPUs (AMD EPYC, Intel Xeon)."]}